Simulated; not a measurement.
{"formula": "P2SeO7", "space_group": "Pa-3", "property": "electric field gradients and quadrupole couplings", "method": {"name": "r²SCAN", "program": "dft", "known_error": "In our tests on 74 crystals, 83 quadrupole couplings of various elements lay typically 10% from the measured ones, and within 25% four times in five, though small ones can be far off."}, "notes": ["The gradients are for atoms at rest. Vzz is the tensor's principal value of largest size. A coupling is the size of eQVzz/h, for the isotope's tabulated quadrupole moment Q (Stone, IAEA, INDC(NDS)-0833, 2021). A site's number counts its element's sites in the structure's order.", "The remaining notes are on the crystal's structure and ground state.", "The gap in r²SCAN is typically 20 to 30% too narrow, by our tests."], "values": {"sites": {"P": {"Vzz_1e21_V_per_m2": 4.84, "asymmetry": 0.0}, "Se": {"Vzz_1e21_V_per_m2": 6.21, "asymmetry": 0.0}, "O1": {"Vzz_1e21_V_per_m2": 16.6, "asymmetry": 0.0, "Vzz_axis": "along ⟨111⟩ (towards a neighbouring P)", "isotope": "17O", "quadrupole_coupling_size_MHz": 10.3, "highest_NQR_line_MHz": 3.09}, "O2": {"Vzz_1e21_V_per_m2": 13.1, "asymmetry": 0.21, "Vzz_axis": "at 14° to its shortest bond (to P)", "isotope": "17O", "quadrupole_coupling_size_MHz": 8.12, "highest_NQR_line_MHz": 2.42}}}, "structure": {"cell": {"a": 8.154}, "sites": [["P", "8c", 0.3876, 0.3876, 0.3876], ["Se", "4a", 0, 0, 0], ["O", "4b", 0.5, 0.5, 0.5], ["O", "24d", 0.0462, 0.7141, 0.3903]], "relaxed_in": "r²SCAN", "starting_structure": "a calculated one from the Open Quantum Materials Database"}, "ground_state": {"method": "r²SCAN", "program": "dft", "energy_above_hull_meV_per_atom": 114, "magnetic_order": "none"}, "notes_on_the_results": {"notes": ["By Löwdin's projections, O1's p orbital along the axis of Vzz holds 1.48 electrons, and the two across it 1.84 each on average; O2's p orbital along the axis of Vzz holds 1.47 electrons, and the two across it 1.80 each on average. These counts move charge from anions to cations, so they compare only between sites with like neighbours, and to about 0.03 electron. In our tests such counts followed large changes of a gradient, but not always those of about 10%."]}, "run_times": {"this_property": ["r²SCAN single point with electric field gradients (40 atoms, 5×5×5 k-mesh): 10 s on 16 vCPUs (AMD EPYC).", "r²SCAN single point (40 atoms, 5×5×5 k-mesh): 12 s on 16 vCPUs (AMD EPYC).", "Together these used 5.9 vCPU-minutes."]}}